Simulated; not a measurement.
{"formula": "KNa2SbCl6", "space_group": "R3", "property": "refractive index and optical absorption", "method": {"name": "r²SCAN+rVV10 by independent particles, moved to HSE06's gap, without excitons, local fields, phonons or spin–orbit coupling", "program": "dft", "known_error": "In our tests on 54 crystals with direct gaps over 1.2 eV, it missed the refractive index measured below the gap by 3% on average, while Abbe numbers were about a quarter too high, and absorption near the edge was often only half the measured."}, "notes": ["If p, d or f levels of Sb form a band edge, spin–orbit coupling mixes them, which can shrink the spread between polarisations.", "The onsets rest on HSE06's gap, which is too narrow in such halides, and leave out excitons, which lower a real edge and so take back part of that error. In our tests on five, that gap lay from 1.5 eV under the measured edge of absorption to 0.3 above it.", "Coordinates of k are in the reciprocal axes of the conventional cell.", "The remaining notes are on the crystal's structure and ground state.", "The gap of a halide in r²SCAN+rVV10 is typically 25 to 35% too narrow, by our tests.", "With spin–orbit coupling a gap in r²SCAN+rVV10 is usually too narrow, so it needn't be nearer the real one than the gap without."], "caution": "Some of these results are doubtful; see the notes after them.", "values": {"refractive_index_at_long_wavelengths": 1.81, "electronic_permittivity": 3.28, "refractive_index_at_589_nm": 1.87, "refractive_index_at_589_nm_by_polarisation": {"across c": 1.88, "along c": 1.85}, "birefringence_at_long_wavelengths": 0.02, "birefringence_at_589_nm": 0.024, "abbe_number": 19, "onset_of_direct_absorption_at_1_per_μm_eV": 4.51, "onset_above_band_gap_eV": 0.01, "onset_of_direct_absorption_at_10_per_μm_eV": 4.63, "direct_absorption_at_589_nm_per_μm": 0, "efficiency_of_an_ideal_solar_cell_0.5_μm_thick_by_direct_absorption_percent": 0.0}, "structure": {"cell": {"a": 7.123, "c": 18.829}, "sites": [["K", "3a", 0, 0, 0], ["Na", "3a", 0, 0, 0.2002], ["Na", "3a", 0, 0, 0.7184], ["Sb", "3a", 0, 0, 0.5194], ["Cl", "9b", 0.0111, 0.3461, 0.7829], ["Cl", "9b", 0.079, 0.7141, 0.2748]], "relaxed_in": "r²SCAN+rVV10", "starting_structure": "a calculated one from the Alexandria database"}, "ground_state": {"method": "r²SCAN+rVV10", "program": "dft", "energy_above_hull_meV_per_atom": 35, "magnetic_order": "none"}, "notes_on_the_results": {"notes": ["Every transition is moved up by 0.60 eV, which makes the least direct gap 4.51 eV, as in HSE06. That is also its band gap.", "The transition across r²SCAN+rVV10's least direct gap, at the zone-boundary point k = (0, 0, 1.5), is allowed: its Kane energy 2|p|²/m is 1.10 eV, as a mean over polarisations (0.00 across c and 3.3 along c).", "Some polarisation reaches 1 per μm at 4.51 eV, and at 4.61 eV all of them do, a spread of 0.10 eV. By axis, it is first reached at 4.61 eV across c and 4.51 eV along c.", "Up to 12 eV, the mean ε₂, smoothed by 0.1 eV, has peaks of 9.7 at 4.8 eV, 8.0 at 6.8 eV, 1.9 at 8.5 eV and 3.7 at 10.8 eV.", "Spin–orbit coupling, which is left out, narrows the least direct gap by 0.20 eV, and may move the onsets by as much."]}, "run_times": {"this_property": ["HSE06 single point with band energies (10 atoms, 25 k-points, bands at 5 k-points): 27 s on 16 vCPUs (Intel Xeon).", "r²SCAN+rVV10 single point with independent-particle optics (10 atoms, 4×4×4 k-mesh, 92 bands, k·p interpolation between the k-points): 37 s on 4 vCPUs (Intel Xeon).", "r²SCAN+rVV10 single point with independent-particle optics (10 atoms, 4×4×4 k-mesh, 1 k-point for the optics, 25 empty bands): 31 s on 4 vCPUs (AMD EPYC).", "Together these used 12 vCPU-minutes."]}}